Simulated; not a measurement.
{"material": "amorphous Si₅₀Ba₂₅P₂₅ oxide", "nominal_atomic_percent": {"Ba": 8.7, "O": 65.22, "P": 8.7, "Si": 17.39}, "how_its_cells_were_made": "The learned potential PET-MAD-S 1.6 cooled 6 melts of about 100 atoms (starting temperature 4000 to 4400 K) at 88 to 96 K/ps, with its pressure corrected to DFT's, to 45% of their starting temperature, and then to 300 K in a few ps. VASP, in r²SCAN+rVV10 without spin, then relaxed each glass's atoms and volume at 0 K. Springs kept the hot anions from pairing. So fast a quench leaves more disorder than a real glass has, and the composition may really crystallise or unmix.", "cell": "Number 6 of 6. One cell's values scatter about the glass's.", "atoms_in_the_cell": {"Ba": 9, "O": 65, "P": 8, "Si": 18}, "structure": {"method": "A learned potential's quench, last relaxed in r²SCAN+rVV10 by our DFT code.", "cubic_cell_side_angstrom": 11.472, "positions_angstrom": {"Ba": [[10.33, 1.09, 8.13], [4.98, 3.11, 3.76], [8.01, 6.83, 0.74], [7.97, 11.14, 3.53], [0.25, 7.38, 11.11], [4.06, 7.05, 2.41], [9.49, 5.14, 7.75], [2.27, 11.24, 6.14], [9.43, 3.53, 3.43]], "O": [[8.69, 5.93, 3.1], [10.53, 7.95, 1.8], [6.12, 0.5, 9.05], [9.7, 5.46, 10.45], [1.93, 11.4, 0.96], [10.88, 3.51, 9.41], [6.02, 10.71, 11.43], [0.2, 5.83, 5.02], [9.78, 3.3, 0.26], [8.41, 0.63, 6.24], [6.89, 4.82, 4.41], [0.12, 10.31, 6.86], [3.97, 5.23, 7.46], [7.49, 9.49, 1.55], [6.44, 5.16, 8.51], [9.79, 9.43, 3.75], [5.73, 8.18, 0.3], [5.85, 6.77, 6.55], [4.9, 2.55, 0.78], [8.89, 3.11, 6.21], [0.71, 3.58, 4.01], [8.05, 3.34, 8.97], [1.56, 5.95, 8.28], [2.54, 8.4, 8.69], [2.19, 8.65, 1.16], [7.48, 2.09, 4.42], [5.58, 5.05, 1.6], [0.61, 1.49, 2.76], [2.57, 1.89, 4.35], [6.52, 4.21, 10.77], [0.23, 1.41, 5.21], [9.4, 9.64, 8.07], [1.47, 0.99, 8.28], [0.04, 8.06, 8.4], [7.05, 9.55, 9.23], [1.59, 7.69, 6.25], [2.74, 5.36, 3.93], [9.12, 8.14, 10.26], [3.8, 4.28, 11.08], [3.24, 1.67, 10.24], [3.91, 1.52, 7.65], [4.8, 9.86, 4.65], [6.88, 9.17, 6.06], [6.5, 7.18, 3.43], [5.02, 9.72, 2.04], [0.3, 10.08, 2.38], [4.88, 7.28, 8.91], [1.86, 4.28, 6.24], [5.54, 11.46, 6.64], [6.51, 2.26, 6.72], [5.14, 0.6, 3.27], [4.39, 9.13, 7.05], [9.2, 1.03, 10.62], [7.99, 7.54, 7.86], [2.83, 10.4, 3.16], [9.22, 1.41, 1.71], [5.53, 2.85, 8.89], [0.5, 8.18, 3.88], [8.11, 6.82, 5.35], [11.35, 1.38, 0.29], [2.39, 3.48, 8.67], [2.22, 2.53, 1.01], [10.47, 7.95, 6.14], [0.37, 4.75, 11.47], [4.5, 9.91, 9.53]], "P": [[10.64, 4.27, 10.7], [6.67, 3.77, 9.26], [7.46, 6.15, 3.99], [1.09, 2.04, 4.17], [9.78, 1.68, 0.34], [7.86, 2.0, 5.9], [10.89, 8.89, 2.91], [6.13, 9.48, 0.94]], "Si": [[4.13, 8.68, 8.59], [1.48, 7.52, 7.87], [5.55, 1.34, 7.76], [5.46, 9.96, 6.13], [1.88, 10.03, 1.85], [8.41, 8.71, 8.99], [1.51, 4.84, 4.75], [2.69, 1.88, 8.71], [7.22, 7.63, 6.42], [4.45, 10.68, 3.27], [1.18, 1.32, 1.24], [5.25, 6.08, 7.87], [10.72, 9.1, 7.31], [5.96, 10.58, 9.8], [3.45, 2.69, 11.45], [5.28, 4.13, 0.38], [0.27, 7.43, 5.28], [2.45, 4.71, 7.68]]}}, "density": {"method": "The volume that VASP's r²SCAN+rVV10 gave after the learned potential's quench.", "known_error": "It was 4% from the measured density (root mean square) in 45 oxide glasses and dense films.", "g_per_cm3": 3.33}, "thermal_conductivity": {"method": "Calculated by the harmonic theory of Allen and Feldman, in r²SCAN+rVV10 without spin, by our plane-wave PAW DFT code. That relaxed the cell's atoms again at its volume, to 0.003 eV/Å, and found its force constants by perturbation theory, at 500 eV and Γ. They were interpolated to 4×4×4 wavevectors, with the long-ranged forces of the Born charges. A mode's diffusivity sums its couplings to the others by the heat flux, and we gave that sum's delta function a Gaussian's standard deviation of 1.4 meV, which is four spacings of the lower half of the modes. The modes have Bose–Einstein statistics, and the structure is frozen at every temperature. Anharmonicity, the long free paths of sound waves, any electrons' heat and a film's interfaces are left out.", "known_error": "It usually reads low, and it failed its check on films. For about 55 bulk oxide glasses at room temperature, it gave a median 0.8 of the measured value, and 0.65 to 1.1 for eight in ten. About a quarter of those were measured as diffusivities, which we multiplied by our own heat capacities. For 19 oxide and nitride films the median was 0.8 too, but that range was 0.5 to 1.6, and it predicted the changes between one laboratory's films no better than assuming none. In–Zn and In–Ga–Zn oxides read 0.45 to 0.75, and no oxide of Hf or Zr could be checked. Other temperatures are nearly unchecked, and the cold values can be much lower still, as Si₃N₄'s was at 100 K.", "at_300_k_w_per_m_k": 0.513, "along_x_y_and_z_at_300_k_w_per_m_k": [0.415, 0.575, 0.548], "by_temperature_w_per_m_k": {"100 K": 0.296, "150 K": 0.378, "200 K": 0.436, "250 K": 0.479, "300 K": 0.513, "400 K": 0.561, "500 K": 0.593, "600 K": 0.615}}, "dielectric_response": {"method": "Perturbation theory in r²SCAN+rVV10 by our DFT code, on a shifted 2×2×2 mesh, with the ions' part from the harmonic modes at Γ. One soft mode can dominate that part in a cell.", "known_error": "These weren't themselves checked against measurements. In 356 oxide cells both constants were a median 2% above those of a method in VASP, whose static constant erred by about 25% against measured oxides. That one was 1.6 to 1.8 times too high for five of nine films with much La or Zr, and only 0.4 to 0.6 of the four highest measured constants, those of Nb₂O₅, SrTa₂O₆, LaLuO₃ and a bismuth borate.", "electronic_dielectric_constant": 2.48, "static_dielectric_constant": 6.76, "mean_born_charges_e": {"Ba": 2.63, "O": -1.66, "P": 3.34, "Si": 3.2}}, "run_times": ["r²SCAN+rVV10 relaxation, perturbation theory with a field and Allen–Feldman sums in our DFT code (100 atoms): 555 s on 16 vCPUs (AMD EPYC)."]}